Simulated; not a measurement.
{"formula": "TiAs", "space_group": "P6_3/mmc", "property": "vacancy", "of": {"defect": "As vacancy", "site": ["As", "2a", 0, 0, 0], "charge": 0}, "method": {"name": "r²SCAN supercell, relaxed in a fixed cell", "program": "dft", "known_error": "In 25 pure metals the vacancy's energy was 0.3 eV from the measured one on average and up to 1.1 eV off; no alloy or metallic compound was checked, and of magnetic compounds only two oxides, whose O vacancies were 0.3 and 0.9 eV too high."}, "notes": ["It is in a supercell of 56 atoms that repeats every 9.6 Å.", "In the compound the chemical potential of As is at most its element's, and wherever it is lower, the vacancy costs less by as much.", "An element's sites are numbered in the order in which the structure lists them."], "structure": {"cell": {"a": 3.643, "c": 12.026}, "sites": [["Ti", "4f", "1/3", "2/3", 0.6175], ["As", "2a", 0, 0, 0], ["As", "2c", "1/3", "2/3", 0.25]], "relaxed_in": "r²SCAN", "starting_structure": "a calculated one from the Materials Project"}, "values": {"formation_energy_with_its_atom_put_in_its_element_eV": 3.75, "the_same_with_no_atom_moved_eV": 3.9, "element_as": "black As (space group Cmce, not its usual form)", "change_of_net_moment_muB": 0.0}, "ground_state": {"method": "r²SCAN", "program": "dft", "energy_above_hull_meV_per_atom": 0, "magnetic_order": "none"}, "notes_on_the_results": {"notes": ["Of the sites that DFT relaxed, the cheapest is As1.", "Relaxing moves the nearest atoms: 6 Ti by 0.04 Å outwards.", "A learned potential (PET-OMat) gave DFT its first guesses, and found no other low minimum by pushing the atoms around this vacancy. Also relaxed: As2, at the same energy (its largest move is Ti's 0.12 Å)."]}, "run_times": {"this_property": ["The learned potential PET-OMat, relaxations of a supercell with a vacancy (55 atoms, 2 defect positions): 36 s on 16 vCPUs (AMD EPYC).", "r²SCAN relaxation in a fixed cell, 3 runs (3×3×3 k-mesh, 4 steps): from 29 s (56 atoms) to 47 s (55 atoms) on 16 vCPUs (AMD EPYC), summing to 1.9 min.", "r²SCAN single point, 8 runs (55 atoms): from 22 s (3×3×3 k-mesh) to 1.8 min (3×3×3 k-mesh, spin-polarised) on 16 vCPUs (AMD EPYC), summing to 9.0 min.", "r²SCAN single point, 2 runs (8 atoms): 9 s (189 k-points) and 21 s (1,260 k-points) on 4 vCPUs (AMD EPYC).", "Together these used 3.1 vCPU-hours.", "Its runs, timed or not, include those on the perfect crystal, but not any shared ones behind its element's energy."]}}